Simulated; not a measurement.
{"formula": "Sr3HfGe2O9", "space_group": "P-3m1", "property": "effective masses", "method": {"name": "r²SCAN without spin–orbit coupling or phonons, as the bare bands' conductivity masses, averaged over each edge's carriers at 300 K", "program": "The DFT code and BoltzTraP2 26.3.1", "known_error": "In our tests against HSE06 with spin–orbit coupling, r²SCAN's mean masses were 8% off for the electrons of 12 semiconductors and 13% off for the holes of nine, which were mostly too light."}, "notes": ["A carrier's mass is the harmonic mean over directions.", "The distance to the next band is the least at one k-point, among the states within 0.1 eV of the edge.", "The remaining notes are on the crystal's structure and ground state.", "The gap in r²SCAN is typically 20 to 30% too narrow, by our tests."], "structure": {"cell": {"a": 5.513, "c": 6.781}, "sites": [["Sr", "1a", 0, 0, 0], ["Sr", "2d", "1/3", "2/3", 0.3199], ["Hf", "1b", 0, 0, 0.5], ["Ge", "2d", "1/3", "2/3", 0.8369], ["O", "3e", 0.5, 0, 0], ["O", "6i", 0.1733, 0.8267, 0.6775]], "relaxed_in": "r²SCAN", "starting_structure": "a calculated one from the Alexandria database"}, "values": {"electron_mass_mₑ": 0.34, "electron_masses_by_direction_mₑ": {"in the ab plane": 0.3, "along c": 0.45}, "electron_density_of_states_mass_mₑ": 0.34, "effective_density_of_conduction_states_at_300_K_per_cm3": 4.9e+18, "conduction_bottom_at": "Γ", "distance_to_the_next_conduction_band_eV": 2.18, "hole_mass_mₑ": 1.9, "hole_masses_by_direction_mₑ": {"in the ab plane": 1.9, "along c": 2.0}, "hole_density_of_states_mass_mₑ": 3.8, "effective_density_of_valence_states_at_300_K_per_cm3": 1.8e+20, "valence_top_at": "A", "distance_to_the_next_valence_band_eV": 0.0}, "ground_state": {"method": "r²SCAN", "program": "dft", "energy_above_hull_meV_per_atom": 36, "magnetic_order": "none"}, "run_times": {"this_property": ["r²SCAN single point with band energies, 2 runs (15 atoms, 4×4×4 k-mesh): 12 s (bands at 38 k-points) and 16 s (bands at 63 k-points) on 4 vCPUs (AMD EPYC).", "r²SCAN single point with band energies, 4 runs (15 atoms, 4×4×4 k-mesh): from 9 s (bands at 229 k-points) to 16 s (bands at 320 k-points) on 16 vCPUs (AMD EPYC), summing to 49 s.", "BoltzTraP2, band interpolation and Boltzmann transport (15 atoms, 4 bands, 558 irreducible k-points): 15 s on 4 vCPUs (AMD EPYC).", "Together these used 16 vCPU-minutes."]}}